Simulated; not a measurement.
{"material": "amorphous Sc₀.₉Hf₀.₁O₀.₉₄N₀.₄ on GaN", "family": "amorphous insulators on GaN and silicon carbide", "design": {"channel": "GaN", "host": "Sc", "guest": "Hf", "share": 0.1, "nitrogen": 0.3}, "what": "one cell of amorphous Sc₀.₉Hf₀.₁O₀.₉₄N₀.₄", "formula": "Hf5Sc41N19O43", "method": "Quenched from the melt with the learned potential PET-MAD, which also gave the vibrations, and relaxed with its cell in r²SCAN (our DFT code). The gap with vibrations is from one snapshot, so its difference from the gap at rest is noisy. A gap is at Γ. It passes over one filled level for every 20 anions, and up to as many empty ones that are spread over fewer than ten atoms. The optical permittivity is from r²SCAN in VASP.", "check_against_measurements": {"summary": "Barriers for holes were compared with 18 photoemission values from three groups, mostly of simple oxides on GaN. A change of insulator within one group's values was 0.63 eV off, against 1.03 eV for predicting no change, but among the metal oxides alone it was hardly better than predicting no change. Barriers for electrons failed the same check (1.6 eV off, no better than no change), and oxynitrides, the interface's own dipole and the other properties are unchecked.", "properties": {"barrier for holes": {"bar": "missed, with an error in a change of 0.63 eV, where 0.5 was allowed and predicting no change gives 1.03", "least_change_taken_as_resolved": "0.65 eV"}}, "failed": {"barrier for electrons": "an error in a change of 1.63 eV, against a bar of 0.50 and 1.60 for predicting no change"}}, "known_limit": "Against 12 measured cases on GaN and SiC, ten of this method's conduction edges were within about 0.8 eV, as often high as low. MgO's was about 3 eV too low, and that of an oxide of Al and Ti 1.5 eV too high. So a change in the barrier for electrons between insulators was no better than predicting none.", "caveats": ["By our own rule, a cell is partly crystallised if its cations' strongest Bragg peak is over half a perfect crystal's. Glassy ones have 0.15 to 0.4 of it, and some lie between.", "The hybrid's gaps of these glasses can miss those of real films by about 2 eV either way. Silica's is 9.9 eV against a measured 8.9 (Afanas'ev and Stesmans, 2000), and MgO's barriers on GaN are 2.3 eV for holes and 0.1 for electrons, against a measured 1.2 and 2.8 (Supardan and colleagues, 2019)."], "quench_ps": 13.8, "partly_crystallised": false, "gap_ev": {"r2scan": 3.185, "hse06": 4.102, "dielectric_dependent_pbe0": 4.348, "dielectric_dependent_pbe0_with_vibrations": 4.124}, "cations": {"Hf": {"anions_around": 5.4, "median_bond_angstrom": 2.109}, "Sc": {"anions_around": 5.829, "median_bond_angstrom": 2.138}}, "largest_force_left_ev_angstrom": 0.034, "structure_from_learned_potential": {"lattice_angstrom": [[11.056, 0.0, 0.0], [0.0, 11.056, 0.0], [0.0, 0.0, 11.056]], "sites_fractional": [["Hf", 0.9536, 0.0097, 0.0318], ["O", 0.3043, 0.5175, 0.1061], ["O", 0.8195, 0.1986, 0.3531], ["Sc", 0.7587, 0.5505, 0.209], ["Sc", 0.7415, 0.9077, 0.2059], ["O", 0.5091, 0.3191, 0.1262], ["N", 0.7618, 0.7271, 0.2729], ["Sc", 0.7099, 0.7292, 0.9674], ["O", 0.0628, 0.0292, 0.4647], ["O", 0.6424, 0.2819, 0.9188], ["N", 0.3679, 0.8427, 0.1371], ["O", 0.761, 0.358, 0.1482], ["O", 0.5432, 0.6339, 0.6429], ["N", 0.1006, 0.3136, 0.2778], ["Sc", 0.6689, 0.0164, 0.9764], ["Hf", 0.1792, 0.359, 0.4374], ["Sc", 0.2097, 0.8994, 0.21], ["O", 0.0701, 0.7664, 0.6982], ["Sc", 0.1379, 0.4979, 0.2055], ["Sc", 0.9151, 0.3338, 0.2572], ["O", 0.5608, 0.5697, 0.1551], ["Sc", 0.5693, 0.352, 0.7597], ["Sc", 0.6106, 0.0126, 0.4464], ["Sc", 0.4294, 0.8624, 0.9673], ["Sc", 0.4213, 0.8157, 0.514], ["O", 0.8203, 0.8776, 0.9932], ["O", 0.7106, 0.3967, 0.6458], ["Sc", 0.6446, 0.242, 0.238], ["N", 0.4268, 0.4195, 0.8839], ["O", 0.6058, 0.8457, 0.0758], ["N", 0.9475, 0.9231, 0.2049], ["N", 0.1368, 0.2062, 0.7543], ["Sc", 0.4763, 0.2555, 0.4798], ["Sc", 0.9311, 0.5474, 0.4513], ["N", 0.7771, 0.5701, 0.0239], ["Sc", 0.6147, 0.4516, 0.0065], ["N", 0.2777, 0.4875, 0.3566], ["N", 0.2554, 0.6967, 0.5715], ["N", 0.9524, 0.5369, 0.2489], ["Sc", 0.1226, 0.5855, 0.6653], ["Hf", 0.9673, 0.733, 0.2485], ["N", 0.261, 0.2379, 0.0078], ["Hf", 0.0094, 0.3416, 0.7307], ["Sc", 0.0415, 0.0696, 0.6626], ["Sc", 0.7767, 0.0805, 0.7266], ["Sc", 0.1048, 0.8397, 0.5242], ["O", 0.2813, 0.0715, 0.2636], ["Sc", 0.4336, 0.4544, 0.2302], ["N", 0.5433, 0.3944, 0.3801], ["O", 0.9323, 0.3551, 0.8967], ["Sc", 0.2534, 0.4181, 0.9558], ["Sc", 0.4494, 0.2329, 0.9706], ["Sc", 0.2603, 0.0551, 0.4579], ["O", 0.4346, 0.1972, 0.7731], ["Sc", 0.941, 0.8277, 0.8124], ["O", 0.3015, 0.7068, 0.8822], ["O", 0.4334, 0.0105, 0.5266], ["O", 0.4462, 0.3941, 0.6191], ["O", 0.6428, 0.1639, 0.5663], ["O", 0.5237, 0.1406, 0.3377], ["N", 0.9813, 0.739, 0.4292], ["O", 0.4798, 0.0499, 0.01], ["O", 0.0239, 0.7178, 0.9457], ["O", 0.6148, 0.9836, 0.7799], ["N", 0.9028, 0.2122, 0.6386], ["O", 0.5425, 0.7376, 0.8819], ["N", 0.1506, 0.708, 0.2094], ["O", 0.8198, 0.4168, 0.4011], ["O", 0.1005, 0.5075, 0.0226], ["O", 0.7807, 0.9594, 0.3938], ["Sc", 0.166, 0.1825, 0.1567], ["N", 0.8252, 0.0953, 0.9031], ["Sc", 0.4669, 0.0231, 0.1961], ["Sc", 0.7803, 0.7797, 0.4537], ["Sc", 0.4882, 0.528, 0.4994], ["O", 0.7725, 0.7379, 0.788], ["O", 0.9614, 0.1808, 0.1138], ["Sc", 0.9273, 0.0476, 0.3441], ["Sc", 0.1955, 0.0909, 0.8977], ["O", 0.8895, 0.953, 0.6737], ["O", 0.5552, 0.9042, 0.3043], ["O", 0.4454, 0.6785, 0.3807], ["O", 0.1415, 0.0173, 0.0689], ["O", 0.1875, 0.4495, 0.7722], ["O", 0.7909, 0.6249, 0.5434], ["O", 0.3204, 0.9667, 0.8512], ["Sc", 0.2549, 0.669, 0.3798], ["Sc", 0.6117, 0.8007, 0.7131], ["O", 0.4273, 0.8396, 0.6939], ["N", 0.6927, 0.0849, 0.145], ["Sc", 0.9429, 0.5439, 0.9421], ["N", 0.0592, 0.4447, 0.5536], ["Sc", 0.2959, 0.3033, 0.7025], ["O", 0.6277, 0.5171, 0.8328], ["Sc", 0.5176, 0.7459, 0.2167], ["Sc", 0.8206, 0.252, 0.9931], ["Sc", 0.1853, 0.6775, 0.0244], ["Hf", 0.7798, 0.284, 0.5217], ["N", 0.288, 0.2325, 0.516], ["O", 0.943, 0.5374, 0.7527], ["O", 0.0481, 0.9769, 0.8598], ["O", 0.2056, 0.9692, 0.6301], ["Sc", 0.2476, 0.8247, 0.7447], ["Sc", 0.7629, 0.5619, 0.7073], ["O", 0.6204, 0.8481, 0.537], ["Sc", 0.4526, 0.5955, 0.8061], ["Sc", 0.443, 0.0246, 0.7148], ["O", 0.2542, 0.8664, 0.3977]]}, "structure_after_r2scan": {"lattice_angstrom": [[10.848, 0.143, -0.083], [0.143, 11.175, 0.107], [-0.083, 0.107, 11.08]], "sites_fractional": [["Hf", 0.9576, 0.0075, 0.0298], ["O", 0.3077, 0.5233, 0.1036], ["O", 0.8137, 0.1992, 0.3523], ["Sc", 0.7583, 0.5525, 0.209], ["Sc", 0.7417, 0.9077, 0.2013], ["O", 0.5053, 0.3254, 0.1272], ["N", 0.7526, 0.729, 0.2672], ["Sc", 0.7119, 0.7356, 0.9739], ["O", 0.0592, 0.0291, 0.46], ["O", 0.6414, 0.2761, 0.9229], ["N", 0.3547, 0.817, 0.1263], ["O", 0.7599, 0.3593, 0.1427], ["O", 0.5546, 0.6391, 0.6546], ["N", 0.1004, 0.3092, 0.2766], ["Sc", 0.6627, 0.0258, 0.9768], ["Hf", 0.179, 0.3561, 0.4353], ["Sc", 0.2101, 0.8935, 0.2122], ["O", 0.0678, 0.7684, 0.6951], ["Sc", 0.1377, 0.4971, 0.2056], ["Sc", 0.9138, 0.3338, 0.2588], ["O", 0.5635, 0.5709, 0.1559], ["Sc", 0.5677, 0.3519, 0.7621], ["Sc", 0.6077, 0.012, 0.4471], ["Sc", 0.4301, 0.8628, 0.9696], ["Sc", 0.425, 0.8105, 0.514], ["O", 0.8132, 0.8865, 0.0033], ["O", 0.695, 0.4092, 0.6276], ["Sc", 0.6427, 0.245, 0.2403], ["N", 0.4271, 0.4203, 0.88], ["O", 0.5976, 0.8516, 0.0772], ["N", 0.953, 0.9189, 0.2047], ["N", 0.1382, 0.206, 0.7494], ["Sc", 0.4759, 0.2604, 0.48], ["Sc", 0.9274, 0.5454, 0.4556], ["N", 0.7812, 0.5743, 0.0258], ["Sc", 0.6179, 0.4505, 0.0098], ["N", 0.2774, 0.4791, 0.3507], ["N", 0.2555, 0.6977, 0.5739], ["N", 0.9518, 0.5373, 0.2556], ["Sc", 0.1233, 0.5864, 0.6668], ["Hf", 0.9688, 0.7293, 0.2525], ["N", 0.2571, 0.242, 0.0072], ["Hf", 0.0078, 0.343, 0.7284], ["Sc", 0.0408, 0.0702, 0.6598], ["Sc", 0.7719, 0.0856, 0.7276], ["Sc", 0.1051, 0.8366, 0.5198], ["O", 0.2813, 0.0655, 0.263], ["Sc", 0.4387, 0.4599, 0.2359], ["N", 0.5654, 0.3859, 0.3782], ["O", 0.9318, 0.3616, 0.8937], ["Sc", 0.2519, 0.4223, 0.9561], ["Sc", 0.4488, 0.2363, 0.9729], ["Sc", 0.2597, 0.0531, 0.4536], ["O", 0.4333, 0.1981, 0.7745], ["Sc", 0.9451, 0.8309, 0.8107], ["O", 0.3009, 0.699, 0.8761], ["O", 0.4318, 0.0052, 0.5255], ["O", 0.4521, 0.3982, 0.6125], ["O", 0.6381, 0.1633, 0.5678], ["O", 0.5189, 0.1436, 0.3397], ["N", 0.9717, 0.734, 0.4351], ["O", 0.4683, 0.0521, 0.0093], ["O", 0.0272, 0.7232, 0.946], ["O", 0.6102, 0.9871, 0.782], ["N", 0.8959, 0.2183, 0.6407], ["O", 0.5454, 0.7364, 0.8852], ["N", 0.1521, 0.701, 0.2205], ["O", 0.8253, 0.4133, 0.4014], ["O", 0.0993, 0.5108, 0.025], ["O", 0.7787, 0.9568, 0.3881], ["Sc", 0.1653, 0.1794, 0.1552], ["N", 0.8259, 0.0984, 0.9057], ["Sc", 0.475, 0.0329, 0.1975], ["Sc", 0.7742, 0.7776, 0.4483], ["Sc", 0.5616, 0.5192, 0.51], ["O", 0.777, 0.7386, 0.793], ["O", 0.9591, 0.173, 0.118], ["Sc", 0.9245, 0.0475, 0.3368], ["Sc", 0.1985, 0.0923, 0.8976], ["O", 0.8857, 0.9605, 0.6748], ["O", 0.5436, 0.9032, 0.3087], ["O", 0.4592, 0.6659, 0.388], ["O", 0.1463, 0.0166, 0.067], ["O", 0.1837, 0.448, 0.7757], ["O", 0.7604, 0.6131, 0.5265], ["O", 0.3184, 0.9641, 0.8468], ["Sc", 0.2664, 0.6573, 0.3872], ["Sc", 0.6128, 0.8093, 0.7195], ["O", 0.4274, 0.8404, 0.6927], ["N", 0.6731, 0.083, 0.1512], ["Sc", 0.9448, 0.5518, 0.9356], ["N", 0.0658, 0.4458, 0.5541], ["Sc", 0.2971, 0.3082, 0.7016], ["O", 0.6357, 0.5078, 0.8346], ["Sc", 0.5192, 0.7448, 0.2194], ["Sc", 0.8266, 0.2552, 0.9905], ["Sc", 0.2031, 0.6787, 0.0349], ["Hf", 0.7715, 0.2842, 0.5164], ["N", 0.2887, 0.2283, 0.5178], ["O", 0.9388, 0.5414, 0.7419], ["O", 0.0507, 0.9785, 0.8568], ["O", 0.204, 0.9669, 0.626], ["Sc", 0.2465, 0.8229, 0.7436], ["Sc", 0.7538, 0.569, 0.7065], ["O", 0.6235, 0.849, 0.5412], ["Sc", 0.4547, 0.5989, 0.8066], ["Sc", 0.4322, 0.0269, 0.7113], ["O", 0.2578, 0.8603, 0.3972]]}, "run_times": ["r²SCAN and HSE06 on the channel's crystal in our DFT code (4 atoms): 11 s on 16 vCPUs (Intel Xeon).", "melt, quench and vibrations of the glass with PET-MAD, 6 runs (108 atoms): 833 to 1,742 s each on 4 vCPUs (AMD EPYC, Intel Xeon).", "r²SCAN relaxation of the glass in our DFT code, 6 runs (108 atoms): 152 to 447 s each on 16 vCPUs (Intel Xeon).", "levels of the glass in our DFT code, once with HSE06 and twice with dielectric-dependent PBE0, 6 runs (108 atoms): 339 to 710 s each on 16 vCPUs (Intel Xeon).", "melt and quench of the insulator on the channel with PET-MAD, 10 runs (291 atoms): 567 to 2,754 s each on 16 vCPUs (AMD EPYC, Intel Xeon).", "r²SCAN relaxation of the stack in our DFT code, 10 runs (381 atoms): 418 to 857 s each on 16 vCPUs (Intel Xeon)."]}